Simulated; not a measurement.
{"formula": "InGaTe3", "space_group": "Cc", "property": "Raman spectrum", "method": {"name": "harmonic modes at Γ, from force constants by displacements in r²SCAN+rVV10, and Born charges and Raman tensors by perturbation theory in r²SCAN, with Placzek's formula for a powder's areas at 532 nm and 300 K, off resonance", "program": "The DFT code, with our own scripts for the modes, their symmetries and their areas", "known_error": "In our tests on 40 insulators, half of 110 measured Raman lines were met within 1.4%, and nine in ten within 7%; the line of largest area was the one that is measured strongest in 8 of 10 crystals (whose spectra we took from memory), and no efficiency was set against a measured one."}, "notes": ["Strongest means of largest area. Widths aren't calculated, and a narrow line may stand taller.", "Only a few kinds of bond are examined in naming a mode's motion, so it may also stretch others.", "Polar modes are given at their transverse frequencies, with only the Raman area that is scattered within about 15 cm⁻¹ of those. Their longitudinal and oblique waves scatter at other frequencies, and are left out of the lines, the total and the shares.", "Stability away from Γ wasn't calculated.", "The values leave out spin–orbit coupling.", "The remaining notes are on the crystal's structure and ground state.", "Without spin–orbit coupling, a narrow gap in r²SCAN+rVV10 of a compound of Sb, Te, Hg or Tl can be too wide as well as too narrow.", "With spin–orbit coupling a gap in r²SCAN+rVV10 is usually too narrow, so it needn't be nearer the real one than the gap without."], "caution": "Some of these results are doubtful; see the notes after them.", "values": {"lines_allowed_by_symmetry": 27, "strongest_line_cm-1": 107, "strongest_line_percent_of_area": 55, "strongest_line_efficiency_1e-9_per_cm_per_sr": 27000, "total_efficiency_1e-9_per_cm_per_sr": 49000, "lines": [{"frequency_cm-1": 32, "symmetry": "A″", "area_percent_of_strongest": null, "kinetic_energy_and_motion": "Te 69%, In 22%"}, {"frequency_cm-1": 33, "symmetry": "A′", "area_percent_of_strongest": null, "kinetic_energy_and_motion": "Te 73%, In 19%"}, {"frequency_cm-1": 38, "symmetry": "A″", "area_percent_of_strongest": null, "kinetic_energy_and_motion": "Te 82%, In 18%"}, {"frequency_cm-1": 56, "symmetry": "A′", "area_percent_of_strongest": 3, "kinetic_energy_and_motion": "Te 61%, Ga 24%, In 15%"}, {"frequency_cm-1": 56, "symmetry": "A′", "area_percent_of_strongest": 13, "kinetic_energy_and_motion": "Te 76%, In 17%"}, {"frequency_cm-1": 60, "symmetry": "A″", "area_percent_of_strongest": 4, "kinetic_energy_and_motion": "Te 62%, In 27%"}, {"frequency_cm-1": 68, "symmetry": "A′", "area_percent_of_strongest": 15, "kinetic_energy_and_motion": "Te 62%, In 24%"}, {"frequency_cm-1": 72, "symmetry": "A″", "area_percent_of_strongest": 2, "kinetic_energy_and_motion": "Te 75%, Ga 21%"}, {"frequency_cm-1": 77, "symmetry": "A″", "area_percent_of_strongest": 2, "kinetic_energy_and_motion": "Te 57%, In 26%, Ga 17%"}, {"frequency_cm-1": 77, "symmetry": "A′", "area_percent_of_strongest": 5, "kinetic_energy_and_motion": "Te 60%, In 29%"}, {"frequency_cm-1": 85, "symmetry": "A″", "area_percent_of_strongest": 3, "kinetic_energy_and_motion": "Te 74%, In 17%"}, {"frequency_cm-1": 107, "symmetry": "A′", "area_percent_of_strongest": 100, "kinetic_energy_and_motion": "Te 93%"}, {"frequency_cm-1": 128, "symmetry": "A″", "area_percent_of_strongest": "<1", "kinetic_energy_and_motion": "Te 95%"}, {"frequency_cm-1": 132, "symmetry": "A″", "area_percent_of_strongest": "<1", "kinetic_energy_and_motion": "Te 95%; stretches In–Te"}, {"frequency_cm-1": 132, "symmetry": "A′", "area_percent_of_strongest": 5, "kinetic_energy_and_motion": "Te 97%"}, {"frequency_cm-1": 153, "symmetry": "A′", "area_percent_of_strongest": 2, "kinetic_energy_and_motion": "Te 59%, In 40%; stretches In–Te"}, {"frequency_cm-1": 155, "symmetry": "A″", "area_percent_of_strongest": "<1", "kinetic_energy_and_motion": "Te 50%, In 49%; stretches In–Te"}, {"frequency_cm-1": 157, "symmetry": "A′", "area_percent_of_strongest": 4, "kinetic_energy_and_motion": "Te 53%, In 47%; stretches In–Te"}, {"frequency_cm-1": 157, "symmetry": "A″", "area_percent_of_strongest": 2, "kinetic_energy_and_motion": "Te 51%, In 48%; stretches In–Te"}, {"frequency_cm-1": 171, "symmetry": "A′", "area_percent_of_strongest": 2, "kinetic_energy_and_motion": "Ga 63%, Te 37%; stretches Ga–Te"}, {"frequency_cm-1": 181, "symmetry": "A″", "area_percent_of_strongest": "<1", "kinetic_energy_and_motion": "Ga 69%, Te 27%; stretches Ga–Te"}, {"frequency_cm-1": 185, "symmetry": "A″", "area_percent_of_strongest": "<1", "kinetic_energy_and_motion": "Ga 56%, Te 27%, In 18%; stretches Ga–Te"}, {"frequency_cm-1": 187, "symmetry": "A′", "area_percent_of_strongest": 4, "kinetic_energy_and_motion": "In 55%, Te 42%; stretches In–Te"}, {"frequency_cm-1": 190, "symmetry": "A″", "area_percent_of_strongest": 2, "kinetic_energy_and_motion": "Te 40%, In 38%, Ga 22%; stretches In–Te"}, {"frequency_cm-1": 199, "symmetry": "A′", "area_percent_of_strongest": 2, "kinetic_energy_and_motion": "Ga 71%, Te 26%; stretches Ga–Te"}, {"frequency_cm-1": 218, "symmetry": "A″", "area_percent_of_strongest": 2, "kinetic_energy_and_motion": "Ga 69%, Te 30%; stretches Ga–Te"}, {"frequency_cm-1": 223, "symmetry": "A′", "area_percent_of_strongest": 7, "kinetic_energy_and_motion": "Ga 71%, Te 27%; stretches Ga–Te"}], "optical_modes_by_where_symmetry_allows_them": {"Raman and infrared": "13A′ + 14A″"}, "mean_electronic_permittivity": 9.61}, "structure": {"cell": {"a": 7.439, "b": 12.891, "c": 7.454, "beta": 110.14}, "sites": [["In", "4a", 0, 0.0895, 0], ["Ga", "4a", 0.0264, 0.2515, 0.5003], ["Te", "4a", 0.1097, 0.4162, 0.3521], ["Te", "4a", 0.1444, 0.2715, 0.8813], ["Te", "4a", 0.18, 0.085, 0.4014]], "relaxed_in": "r²SCAN+rVV10", "starting_structure": "a calculated one, made by putting other elements into a structure from the Materials Project or the Crystallography Open Database and relaxing it with the learned potential PET-OMat"}, "ground_state": {"method": "r²SCAN+rVV10", "program": "dft", "energy_above_hull_meV_per_atom": 3, "magnetic_order": "none"}, "notes_on_the_results": {"notes": ["Its lines under 50 cm⁻¹ aren't counted among the strongest, in the shares or in the efficiencies. They lie close to the laser's own line, and their areas go nearly as the inverse square of an unsure frequency. As calculated, and in percent of the strongest line above 50 cm⁻¹, those areas are 4 at 32, 16 at 33 and 2 at 38 cm⁻¹.", "In the vibration at 107 cm⁻¹, with the largest move of an atom taken as 0.1 Å, the first-order changes of length include +0.03 to +0.05 Å for Ga–Te (2.57 to 2.69 Å long, and changing most at 2.65) and +0.03 to +0.07 Å for In–Te (2.73 to 2.85 Å long, and changing most at 2.85).", "For the three strongest lines above 50 cm⁻¹, the sites with at least 15% of the kinetic energy are: Te3 (39%), Te1 (30%) and Te2 (25%) in the A′ line at 107 cm⁻¹; In (24%), Te2 (23%), Te3 (21%) and Te1 (19%) in the A′ line at 68 cm⁻¹; Te1 (55%) and In (17%) in the A′ line at 56 cm⁻¹. An element's sites are numbered in the structure's order.", "With a least direct gap of only 1.07 eV in r²SCAN+rVV10, the Raman strengths are rough, and in our test a gap of 1.2 eV gave ZnO the wrong strongest line. They grow fast as a gap narrows, so any error in the gap shows in them, and a laser of 2.33 eV that is near the real gap, or above it, gives other strengths, by resonance."]}, "run_times": {"this_property": ["r²SCAN+rVV10 finite-difference Γ-point phonons with their ground state (10 atoms, 80 k-points): 3.0 min on 16 vCPUs (AMD EPYC).", "r²SCAN DFPT permittivity and Born charges with their ground state (10 atoms, 80 k-points, 7×7×7 k-mesh for the density and further k-points of its own for the field's response): 10 s on one H100 GPU.", "r²SCAN DFPT Raman tensors and χ⁽²⁾ with their ground state (10 atoms, 3×3×3 k-mesh, 6×6×6 k-mesh for the density and further k-points of its own for the field's response): 41 min on 16 vCPUs (Intel Xeon).", "Together these used 12 vCPU-hours and 10 s of an H100."]}}